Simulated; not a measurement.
{"formula": "CdO", "space_group": "Fm-3m", "property": "point defect", "of": {"defect": "S on O's site"}, "method": {"name": "HSE06 supercell at one k-point, with the atoms relaxed from where r²SCAN left them after a search in PBEsol, and corrected for its size, with r²SCAN's changes of energy in a larger supercell of 128 atoms", "program": "VASP 6.6.1, with our DFT code for the band gap and the permittivities, our DFT code for the step to the valence-band top, and pydefect 0.10.1 for the correction", "known_error": "This sort of defect wasn't checked systematically, but donors' levels deeper than 0.1 eV were 0.3 eV from measured ones on average, and anion vacancies' 0.5 eV; those tests had no larger supercell, no relaxation in the hybrid and no host whose gap r²SCAN closes. Any check of this hybrid's levels against measurement, here or in the notes, used r²SCAN's step from the supercell's highest filled level to the valence-band top. None was repeated with the hybrid's own step, which is used here. That step is calculated in our DFT code, and is taken to be the same in VASP."}, "notes": ["An electron that might trap itself beside it wasn't sought. Only the nearest neighbours are listed, so longer bonds may be left out.", "The remaining notes are on the crystal's structure and ground state.", "The gap of an oxide of Zn, Cd, In or tetravalent Sn in r²SCAN is often half the real one."], "caution": "Some of these results are doubtful; see the notes after them.", "structure": {"cell": {"a": 4.706}, "sites": [["Cd", "4a", 0, 0, 0], ["O", "4b", 0.5, 0.5, 0.5]], "relaxed_in": "r²SCAN", "starting_structure": "a measured one from the Crystallography Open Database"}, "values": {"host_band_gap_eV": 0.9, "stable_charges": [0], "further_charges_may_be_stable": true, "transition_levels": []}, "ground_state": {"method": "r²SCAN", "program": "our DFT code", "energy_above_hull_meV_per_atom": 0, "magnetic_order": "none"}, "notes_on_the_results": {"notes": ["Charges from +2 to −2 were calculated, in a supercell of 54 atoms whose images lie 10.0 Å apart. There, at one mean-value k-point, away from Γ, VASP relaxed 16 defect structures with PBEsol, and then, with r²SCAN, the best at each charge that the defect held. A relaxation stops, often at its first step in the second functional, once it is predicted to gain under 4 meV more in the first or 8 meV in the second, and that gain is counted. One that runs out of steps may have up to 50 meV left. The size correction (after Kumagai and Oba) uses a static permittivity of 17.4. That permittivity may not be converged.", "VASP then relaxed the perfect cell and three of the defect's structures in HSE06, on the same lattice. The perfect cell's atoms hardly moved. The valence-band top is the perfect cell's highest level, moved by HSE06's own step from its k-point to the true top, and the gap of 0.9 eV is HSE06's by our DFT code. The step from the perfect cell's highest filled level to the valence-band top is 0.07 eV, by two HSE06 runs in our DFT code on r²SCAN's structures: the perfect supercell at its one k-point, and the crystal's own cell on a k-mesh. Having only one k-point shifts that level, usually downwards through the exact exchange, and counting the step from it cancels that error.", "A carrier is widely spread in the hybrid. In so small a cell its exchange with itself and the size correction then make its level too deep, so that isn't settled.", "A charge of +1 isn't counted, since its last carriers are probably the band's own, which only so small a cell holds near the defect.", "With r²SCAN, VASP also relaxed the states that are stable or nearly so in a larger supercell, of 128 atoms whose images lie 13.3 Å apart, and corrected them likewise. That changed their energies by −0.21 eV at +2, +0.02 eV at +1 and −0.09 eV at 0. HSE06 wasn't run in that cell, and its energies at those charges are given the same changes.", "As the Fermi level rises through the gap, the defect's charge seems to go from +1 to 0. (+1/0) isn't settled, and came out 0.20 eV above the valence-band top and 0.70 eV below the conduction-band bottom. No negative state was found to be stable in the gap.", "Counting from the valence-band top, the study from r²SCAN's energies, in the same gap, has no level in the gap. That study's figures are by VASP.", "At a charge of 0, it has 6 Cd at 2.48 to 2.51 Å, where O had 6 Cd at 2.35 Å. At a charge of +1, with one unpaired electron and 53% of the atoms' spin on two O and one S, it has 6 Cd at 2.52 Å, where O had 6 Cd at 2.35 Å.", "At a charge of +2 it can rearrange, but the best such structure that was found misses being stable by 0.30 eV where it comes nearest: it has 1 O at 1.72 Å and 4 Cd at 2.53 Å, where O had 6 Cd at 2.35 Å (of which 2 Cd are now 2.77 Å away), and lies 0.4 Å off the site, and one O atom has moved 1.2 Å towards the defect's site.", "The defect's own relaxation in HSE06 gained 0.03 eV at +2, 0.01 eV at +1 and 0.00 eV at 0. At a charge of +1 a carrier has a wide orbital, which in so small a cell gains up to 0.19 eV too much by exchange with itself, so it may be bound that much less.", "The following capture's numbers are only for information, and aren't settled, since one of its two states isn't counted as stable. At a charge of +1 the defect can capture an electron from the conduction-band bottom, which frees 0.70 eV. The atoms then move, by 1.1 amu^½ Å in mass-weighted distance, and give 0.31 eV to phonons, so the emission peaks at 0.39 eV. Of that relaxation, 0.21 eV is the correction for the cell's size, mostly for the ions' polarisation beyond it. The motion and its forces are only those within the cell. By the forces that set off that motion, the phonons' mean energy is 44 meV, and so the Huang–Rhys factor is 7.0. That makes the band 0.28 eV wide at half its height in the cold, and 0.33 eV at 300 K. The two states' parabolas cross 0.12 eV up, which is the classical barrier to capture without light. Any error in HSE06's gap passes into these energies.", "The remaining notes are on the crystal's structure and ground state.", "Learned potentials relaxed some other structures of this formula and put them higher, and DFT didn't calculate them, so one may still be lower."]}, "run_times": {"this_property": ["Our DFT code, r²SCAN single point, 2 runs (2 atoms): 4 s (7×7×7 k-mesh) and 4 s (11×11×11 k-mesh) on 4 vCPUs (AMD EPYC).", "Our DFT code, r²SCAN single point with band energies, 3 runs (2 atoms): from 6 s (10×10×10 k-mesh, bands at 5 k-points) to 7 s (10×10×10 k-mesh, bands at 146 k-points) on 4 vCPUs (Intel Xeon), summing to 19 s.", "Our DFT code, HSE06 single point (2 atoms, 8×8×8 k-mesh): 4 s on 16 vCPUs (AMD EPYC).", "Our DFT code, r²SCAN DFPT Γ-point phonons, permittivity and Born charges with their ground state (2 atoms, 10×10×10 k-mesh, further k-points of its own for the field's response): 27 s on 4 vCPUs (Intel Xeon).", "pydefect, finite-size charge corrections, 19 runs: 2 to 3 s each on 4 vCPUs, summing to 40 s.", "Our DFT code, HSE06 single point of the perfect supercell for the step to the valence-band top (54 atoms, 1 k-point): 12 s on 16 vCPUs (Intel Xeon).", "Our DFT code, HSE06 single point with band edges for the step to the valence-band top (2 atoms, 891 k-points): 7 s on 16 vCPUs (Intel Xeon).", "Its runs, timed or not, include those on the perfect crystal, and the semilocal search for the defect's structures."]}}